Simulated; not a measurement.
{"subject": "Diffusion of Zr in place of Ti, with one Ti vacancy, along the (011) twin boundary of TiSi2 (C54)", "series": ["Vacancies, alone or with a guest, diffusing along the (011) twin boundary of TiSi2 (C54), in which the moving element changes", "Diffusion of Zr in place of Ti, with one Ti vacancy, along grain boundaries of TiSi2 (C54), in which the boundary changes"], "method": "Plane-wave PAW r²SCAN, at a cutoff of 360 eV, with no spin–orbit coupling, zero-point energy, tunnelling or entropy. The periodic cell has 192 sites and one defect, 11.2 Å from its images. Its size is fixed, as are the atoms at its second boundary, 12.0 Å away. The perfect crystal's cell has 96 sites, and meshes that are about as dense. A learned potential proposed the defect's forms and the hops between them, some of several atoms at once, within about 4.5 Å of the boundary. An optimiser of ours then relaxed on r²SCAN's forces the forms that might be lowest, and the forms and saddles of the lowest routes, aiming at 0.03 eV/Å, on 4 k-points and with a Gaussian smearing of 0.25 eV. Those runs had no spin. It passed by those of the host's hops that the potential, corrected by the case's DFT results, put about 0.3 eV or more under their route's top. For some lesser hop it found only a path that stays under the route's top, and no saddle. Hops in which atoms pass from site to site in a ring round the cell, or that take an antisite about half its width from the rest of the defect, were left out. Each relaxed hop was traced from end to end, in steps that move no atom by more than about 1 Å, so a short one may have no points but its ends and its top. No frequencies were calculated. Each energy is a single point on 22 k-points, with a search for lower electronic states, extrapolated from a smearing of 0.15 eV. There the program solves a few k-points and interpolates to the rest, and the search's trials take a coarser mesh. The other methods are such single points on r²SCAN's deciding structures, on 22 k-points, scaled to their own volume of TiSi2: PBEsol (330 eV, lengths × 0.996) and RPBE (330 eV, lengths × 1.0114). Lengths, charges and moments are r²SCAN's. A route is a chain of hops that carries Zr on without end, at least partly along the named direction, and its migration barrier is its highest point over that defect's lowest form. A guest and its vacancy or extra atom travel together, within about half the cell's width, so routes on which they part are left out. Of the host's atoms only Ti was sent from site to site, so forms and routes with antisites weren't sought, though any that turned up count. They could raise or lower the barrier. Each migration barrier counts from the lowest state in its own cell, so where the boundary binds the mover it can have a higher one than the crystal and still carry more.", "known_errors": "In random cases without a gap, a second search, twice as hard and on another potential, changed the easiest direction's value by 0.03 eV on average (2% of the mean value), and by over 0.1 eV in 4 of 32, and the other direction's by 0.02 eV on average (1% of the mean value), and by over 0.1 eV in 3 of 32. In tests, mostly of metals' grain boundaries, a new search in a cell of about twice the area changed the easiest direction's value by 0.15 eV on average (8% of the mean value), and by over 0.1 eV in 7 of 12, and the other direction's by 0.13 eV on average (6% of the mean value), and by over 0.1 eV in 3 of 11. One ordered boundary or interface at 0 K isn't a real one, which is more disordered and has many routes. ", "lab_check": "Too few measurements could be compared to pass or fail our migration barriers in conducting compounds. The mean error of r²SCAN was 1.56 eV for 3 loosely measured activation energies of guests in films of TiN (205% of their size, with all of ours too high). Such measurements disagree widely, and a film may have open gaps between its grains.", "clean_boundary": {"method": "r²SCAN", "crystal": "C54", "disorientation_deg": 88.03, "energy_J_m2": 0.273, "excess_volume_A": 0.12, "work_of_separation_J_m2": 3.71, "roomiest_hole_radius_A": 2.19, "roomiest_hole_radius_in_the_bulk_A": 1.74, "repeat_in_coincidence_cells": 1, "found_by": "A search of 1,394 trials on interatomic potentials, ranked by the learned PET-MAD, varied the grains' slide, the boundary's number of atoms and its repeat, at the crystal's composition. r²SCAN relaxed the lowest candidates, and this is the lowest of those that ended soundly, or the simplest that ties with it."}, "in_the_perfect_crystal": [{"defect": "Zr in place of Ti, with one Ti vacancy", "searched": {"PET-MAD": {"starts": 30, "forms": 30, "paths": 143}, "r²SCAN": {"forms": 11, "paths": 3, "further_tops_looked_at": 10}}, "forms": [{"form": "A", "Zr": {"neighbours_A": {"Si": [2.62, 2.63, 2.63, 2.64, 2.78, 2.82, 2.82, 2.83, 2.85, 2.87], "Ti": [3.17, 3.17, 3.19, 3.25]}, "next_atom_beyond_those_A": 4.14, "Voronoi_volume_A3": 15.2, "from_the_nearest_Ti_site_A": 0.06, "Bader_charge_e": 1.31}, "emptiest_Ti_site_before_it_was_emptied": {"neighbours_A": {"Si": [2.55, 2.55, 2.55, 2.55, 2.74, 2.74, 2.74, 2.74, 2.78, 2.78], "Ti": [3.19, 3.19, 3.19, 3.19]}, "next_atom_beyond_those_A": 4.18, "Voronoi_volume_A3": 14.0}, "nearest_atom_to_that_site_now_A": 2.39, "Zr_to_that_A": 4.59, "over_the_lowest_form_eV": {"r²SCAN": 0.0}}, {"form": "B", "Zr": {"neighbours_A": {"Si": [2.61, 2.63, 2.64, 2.72, 2.77, 2.78, 2.8, 2.81, 2.83, 2.85], "Ti": [3.17, 3.18, 3.21, 3.21]}, "next_atom_beyond_those_A": 4.17, "Voronoi_volume_A3": 15.1, "from_the_nearest_Ti_site_A": 0.03, "Bader_charge_e": 1.3}, "emptiest_Ti_site_before_it_was_emptied": {"neighbours_A": {"Si": [2.55, 2.55, 2.55, 2.55, 2.74, 2.74, 2.74, 2.74, 2.78, 2.78], "Ti": [3.19, 3.19, 3.19, 3.19]}, "next_atom_beyond_those_A": 4.18, "Voronoi_volume_A3": 14.0}, "nearest_atom_to_that_site_now_A": 2.32, "Zr_to_that_A": 4.86, "over_the_lowest_form_eV": {"r²SCAN": 0.03}}, {"form": "C", "Zr": {"neighbours_A": {"Si": [2.62, 2.63, 2.63, 2.63, 2.82, 2.82, 2.82, 2.82, 2.84, 2.84], "Ti": [3.18, 3.18, 3.18, 3.18]}, "next_atom_beyond_those_A": 4.19, "Voronoi_volume_A3": 15.1, "from_the_nearest_Ti_site_A": 0.0, "Bader_charge_e": 1.29}, "emptiest_Ti_site_before_it_was_emptied": {"neighbours_A": {"Si": [2.55, 2.55, 2.55, 2.55, 2.74, 2.74, 2.74, 2.74, 2.78, 2.78], "Ti": [3.19, 3.19, 3.19, 3.19]}, "next_atom_beyond_those_A": 4.18, "Voronoi_volume_A3": 14.0}, "nearest_atom_to_that_site_now_A": 2.43, "Zr_to_that_A": 4.78, "over_the_lowest_form_eV": {"r²SCAN": 0.05}}, {"form": "D", "Zr": {"neighbours_A": {"Si": [2.59, 2.61, 2.73, 2.77, 2.8, 2.81]}, "next_atom_beyond_those_A": 3.31, "Voronoi_volume_A3": 20.1, "from_the_nearest_Ti_site_A": 2.2, "Bader_charge_e": 1.42}, "emptiest_Ti_site_before_it_was_emptied": {"neighbours_A": {"Si": [2.55, 2.55, 2.55, 2.55, 2.74, 2.74, 2.74, 2.74, 2.78, 2.78], "Ti": [3.19, 3.19, 3.19, 3.19]}, "next_atom_beyond_those_A": 4.18, "Voronoi_volume_A3": 14.0}, "nearest_atom_to_that_site_now_A": 2.42, "Zr_to_that_A": 2.45, "host_atoms_well_off_their_sites": 4, "over_the_lowest_form_eV": {"r²SCAN": 3.6}}], "main_hops": [{"hop": 1, "between_forms": ["D", "A"], "atoms_that_move_A": [["Zr", 2.14], ["Si", 1.45], ["Si", 1.37], ["Si", 1.1], ["Si", 0.99]], "Zr_at_the_top": {"neighbours_A": {"Si": [2.56, 2.61, 2.66, 2.67]}, "next_atom_beyond_those_A": 2.96, "Voronoi_volume_A3": 19.0, "Bader_charge_e": 1.39}, "top_over_its_two_ends_eV": {"r²SCAN": [0.21, 3.81]}, "top_over_the_lowest_form_eV": {"r²SCAN": 3.81}}, {"hop": 2, "between_forms": ["A", "C"], "atoms_that_move_A": [["Ti", 3.29]], "Ti_at_the_top": {"neighbours_A": {"Si": [2.39, 2.4, 2.47, 2.47]}, "next_atom_beyond_those_A": 3.02, "Voronoi_volume_A3": 17.8, "Bader_charge_e": 1.2}, "top_over_its_two_ends_eV": {"r²SCAN": [3.91, 3.86]}, "top_over_the_lowest_form_eV": {"r²SCAN": 3.91}}], "lowest_route_in_any_direction": {"hops_in_a_repeat": 8, "repeat_A": 5.92, "highest_hop": 2, "migration_barrier_eV": {"r²SCAN": 3.91, "PBEsol": 3.89, "RPBE": 3.63}}}], "at_the_boundary": [{"defect": "Zr in place of Ti, with one Ti vacancy", "searched": {"PET-MAD": {"starts": 59, "forms": 53, "paths": 358}, "r²SCAN": {"forms": 19, "paths": 9, "further_tops_looked_at": 24}}, "forms": [{"form": "A", "Zr": {"height_A": 0.0, "neighbours_A": {"Si": [2.68, 2.68, 2.68, 2.68, 2.79, 2.79, 2.89, 2.89, 2.9, 2.9], "Ti": [3.16, 3.22, 3.22, 3.33]}, "next_atom_beyond_those_A": 4.15, "Voronoi_volume_A3": 16.3, "from_the_nearest_Ti_site_A": 0.1, "Bader_charge_e": 1.38}, "emptiest_Ti_site_before_it_was_emptied": {"height_A": 0.0, "neighbours_A": {"Si": [2.58, 2.58, 2.59, 2.59, 2.75, 2.75, 2.79, 2.79, 2.84, 2.84], "Ti": [3.22, 3.22, 3.24, 3.24]}, "next_atom_beyond_those_A": 4.2, "Voronoi_volume_A3": 15.1}, "nearest_atom_to_that_site_now_A": 2.47, "Zr_to_that_A": 4.49, "over_the_lowest_form_eV": {"r²SCAN": 0.0}}, {"form": "B", "Zr": {"height_A": 0.0, "neighbours_A": {"Si": [2.66, 2.66, 2.68, 2.68, 2.8, 2.8, 2.87, 2.87, 2.9, 2.9], "Ti": [3.21, 3.21, 3.23, 3.31]}, "next_atom_beyond_those_A": 4.18, "Voronoi_volume_A3": 16.2, "from_the_nearest_Ti_site_A": 0.06, "Bader_charge_e": 1.36}, "emptiest_Ti_site_before_it_was_emptied": {"height_A": 0.0, "neighbours_A": {"Si": [2.58, 2.58, 2.59, 2.59, 2.75, 2.75, 2.79, 2.79, 2.84, 2.84], "Ti": [3.22, 3.22, 3.24, 3.24]}, "next_atom_beyond_those_A": 4.2, "Voronoi_volume_A3": 15.1}, "nearest_atom_to_that_site_now_A": 2.51, "Zr_to_that_A": 4.75, "over_the_lowest_form_eV": {"r²SCAN": 0.04}}, {"form": "C", "Zr": {"height_A": 0.0, "neighbours_A": {"Si": [2.66, 2.66, 2.67, 2.67, 2.81, 2.82, 2.82, 2.82, 2.91, 2.91], "Ti": [3.22, 3.23, 3.23, 3.28]}, "next_atom_beyond_those_A": 4.22, "Voronoi_volume_A3": 16.1, "from_the_nearest_Ti_site_A": 0.06, "Bader_charge_e": 1.36}, "emptiest_Ti_site_before_it_was_emptied": {"height_A": 0.0, "neighbours_A": {"Si": [2.58, 2.58, 2.59, 2.59, 2.75, 2.75, 2.79, 2.79, 2.84, 2.84], "Ti": [3.22, 3.22, 3.24, 3.24]}, "next_atom_beyond_those_A": 4.2, "Voronoi_volume_A3": 15.1}, "nearest_atom_to_that_site_now_A": 2.5, "Zr_to_that_A": 4.58, "over_the_lowest_form_eV": {"r²SCAN": 0.07}}, {"form": "D", "Zr": {"height_A": 0.0, "neighbours_A": {"Si": [2.66, 2.66, 2.67, 2.68, 2.8, 2.8, 2.83, 2.83, 2.83, 2.83], "Ti": [3.24, 3.24, 3.28]}, "next_atom_beyond_those_A": 4.19, "Voronoi_volume_A3": 16.3, "from_the_nearest_Ti_site_A": 0.06, "Bader_charge_e": 1.37}, "emptiest_Ti_site_before_it_was_emptied": {"height_A": 0.0, "neighbours_A": {"Si": [2.58, 2.58, 2.59, 2.59, 2.75, 2.75, 2.79, 2.79, 2.84, 2.84], "Ti": [3.22, 3.22, 3.24, 3.24]}, "next_atom_beyond_those_A": 4.2, "Voronoi_volume_A3": 15.1}, "nearest_atom_to_that_site_now_A": 2.51, "Zr_to_that_A": 3.17, "over_the_lowest_form_eV": {"r²SCAN": 0.11}}, {"form": "E", "Zr": {"height_A": 0.0, "neighbours_A": {"Si": [2.68, 2.69, 2.71, 2.71, 2.79, 2.79, 2.81, 2.81, 2.86, 2.86], "Ti": [3.16, 3.25, 3.25]}, "next_atom_beyond_those_A": 4.16, "Voronoi_volume_A3": 16.4, "from_the_nearest_Ti_site_A": 0.09, "Bader_charge_e": 1.39}, "emptiest_Ti_site_before_it_was_emptied": {"height_A": 0.0, "neighbours_A": {"Si": [2.58, 2.58, 2.59, 2.59, 2.75, 2.75, 2.79, 2.79, 2.84, 2.84], "Ti": [3.22, 3.22, 3.24, 3.24]}, "next_atom_beyond_those_A": 4.2, "Voronoi_volume_A3": 15.1}, "nearest_atom_to_that_site_now_A": 2.5, "Zr_to_that_A": 3.32, "over_the_lowest_form_eV": {"r²SCAN": 0.12}}, {"form": "F", "Zr": {"height_A": 0.03, "neighbours_A": {"Si": [2.66, 2.66, 2.68, 2.69, 2.79, 2.82, 2.85, 2.85, 2.86, 2.98], "Ti": [3.18, 3.21, 3.26, 3.27]}, "next_atom_beyond_those_A": 4.2, "Voronoi_volume_A3": 16.2, "from_the_nearest_Ti_site_A": 0.06, "Bader_charge_e": 1.37}, "emptiest_Ti_site_before_it_was_emptied": {"height_A": 3.03, "neighbours_A": {"Si": [2.48, 2.54, 2.54, 2.57, 2.66, 2.72, 2.76, 2.76, 2.77, 2.79], "Ti": [3.18, 3.2, 3.2, 3.24]}, "next_atom_beyond_those_A": 4.16, "Voronoi_volume_A3": 13.9}, "nearest_atom_to_that_site_now_A": 2.26, "Zr_to_that_A": 4.71, "over_the_lowest_form_eV": {"r²SCAN": 0.34}}, {"form": "G", "Zr": {"height_A": 0.0, "neighbours_A": {"Si": [2.65, 2.65, 2.67, 2.68, 2.8, 2.81, 2.83, 2.84, 2.86, 2.94], "Ti": [3.18, 3.23, 3.24, 3.26]}, "next_atom_beyond_those_A": 4.2, "Voronoi_volume_A3": 16.1, "from_the_nearest_Ti_site_A": 0.05, "Bader_charge_e": 1.36}, "emptiest_Ti_site_before_it_was_emptied": {"height_A": 3.03, "neighbours_A": {"Si": [2.48, 2.54, 2.54, 2.57, 2.66, 2.72, 2.76, 2.76, 2.77, 2.79], "Ti": [3.18, 3.2, 3.2, 3.24]}, "next_atom_beyond_those_A": 4.16, "Voronoi_volume_A3": 13.9}, "nearest_atom_to_that_site_now_A": 2.27, "Zr_to_that_A": 4.76, "over_the_lowest_form_eV": {"r²SCAN": 0.4}}, {"form": "H", "Zr": {"height_A": 3.02, "neighbours_A": {"Si": [2.56, 2.62, 2.63, 2.7, 2.74, 2.76, 2.8, 2.81, 2.84, 2.84], "Ti": [3.19, 3.19, 3.22, 3.25]}, "next_atom_beyond_those_A": 4.08, "Voronoi_volume_A3": 14.9, "from_the_nearest_Ti_site_A": 0.02, "Bader_charge_e": 1.28}, "emptiest_Ti_site_before_it_was_emptied": {"height_A": 0.0, "neighbours_A": {"Si": [2.58, 2.58, 2.59, 2.59, 2.75, 2.75, 2.79, 2.79, 2.84, 2.84], "Ti": [3.22, 3.22, 3.24, 3.24]}, "next_atom_beyond_those_A": 4.2, "Voronoi_volume_A3": 15.1}, "nearest_atom_to_that_site_now_A": 2.44, "Zr_to_that_A": 4.94, "over_the_lowest_form_eV": {"r²SCAN": 0.42}}, {"form": "I", "Zr": {"height_A": 3.02, "neighbours_A": {"Si": [2.56, 2.62, 2.63, 2.65, 2.74, 2.78, 2.81, 2.81, 2.82, 2.84], "Ti": [3.18, 3.19, 3.21, 3.25]}, "next_atom_beyond_those_A": 4.16, "Voronoi_volume_A3": 14.8, "from_the_nearest_Ti_site_A": 0.02, "Bader_charge_e": 1.28}, "emptiest_Ti_site_before_it_was_emptied": {"height_A": 3.03, "neighbours_A": {"Si": [2.48, 2.54, 2.54, 2.57, 2.66, 2.72, 2.76, 2.76, 2.77, 2.79], "Ti": [3.18, 3.2, 3.2, 3.24]}, "next_atom_beyond_those_A": 4.16, "Voronoi_volume_A3": 13.9}, "nearest_atom_to_that_site_now_A": 2.27, "Zr_to_that_A": 6.84, "over_the_lowest_form_eV": {"r²SCAN": 0.74}}, {"form": "J", "Zr": {"height_A": 1.5, "neighbours_A": {"Si": [2.66, 2.67, 2.73, 2.74, 2.75, 2.76]}, "next_atom_beyond_those_A": 3.22, "Voronoi_volume_A3": 20.3, "from_the_nearest_Ti_site_A": 2.32, "Bader_charge_e": 1.42}, "emptiest_Ti_site_before_it_was_emptied": {"height_A": 0.0, "neighbours_A": {"Si": [2.58, 2.58, 2.59, 2.59, 2.75, 2.75, 2.79, 2.79, 2.84, 2.84], "Ti": [3.22, 3.22, 3.24, 3.24]}, "next_atom_beyond_those_A": 4.2, "Voronoi_volume_A3": 15.1}, "nearest_atom_to_that_site_now_A": 2.42, "Zr_to_that_A": 2.42, "host_atoms_well_off_their_sites": 3, "over_the_lowest_form_eV": {"r²SCAN": 3.25}}], "main_hops": [{"hop": 1, "between_forms": ["E", "D"], "atoms_that_move_A": [["Zr", 3.27]], "Zr_at_the_top": {"height_A": 0.0, "neighbours_A": {"Si": [2.56, 2.56, 2.74, 2.74, 2.8, 2.8, 3.11, 3.11]}, "next_atom_beyond_those_A": 3.53, "Voronoi_volume_A3": 20.2, "Bader_charge_e": 1.39}, "top_over_its_two_ends_eV": {"r²SCAN": [1.98, 1.99]}, "top_over_the_lowest_form_eV": {"r²SCAN": 2.1}}, {"hop": 2, "between_forms": ["J", "F"], "atoms_that_move_A": [["Zr", 2.4], ["Si", 1.62], ["Si", 1.37], ["Si", 1.13]], "Zr_at_the_top": {"height_A": 0.7, "neighbours_A": {"Si": [2.6, 2.66, 2.67, 2.74, 2.88, 3.18, 3.24], "Ti": [3.13, 3.16, 3.26]}, "next_atom_beyond_those_A": 3.3, "Voronoi_volume_A3": 19.7, "Bader_charge_e": 1.42}, "top_over_its_two_ends_eV": {"r²SCAN": [0.67, 3.58]}, "top_over_the_lowest_form_eV": {"r²SCAN": 3.92}}, {"hop": 3, "between_forms": ["G", "C"], "atoms_that_move_A": [["Ti", 4.69]], "Ti_at_the_top": {"height_A": 0.84, "neighbours_A": {"Si": [2.36, 2.46, 2.49, 2.58, 2.95], "Ti": [2.8]}, "next_atom_beyond_those_A": 3.11, "Voronoi_volume_A3": 18.0, "Bader_charge_e": 1.19}, "top_over_its_two_ends_eV": {"r²SCAN": [3.71, 4.04]}, "top_over_the_lowest_form_eV": {"r²SCAN": 4.11}}, {"hop": 4, "between_forms": ["G", "D"], "atoms_that_move_A": [["Ti", 3.34]], "Ti_at_the_top": {"height_A": 1.4, "neighbours_A": {"Si": [2.41, 2.42, 2.49, 2.5]}, "next_atom_beyond_those_A": 3.07, "Voronoi_volume_A3": 19.2, "Bader_charge_e": 1.21}, "top": "A saddle that converged only to 0.17 eV/Å.", "top_over_its_two_ends_eV": {"r²SCAN": [3.71, 4.0]}, "top_over_the_lowest_form_eV": {"r²SCAN": 4.11}}, {"hop": 5, "between_forms": ["I", "H"], "atoms_that_move_A": [["Ti", 4.69]], "Ti_at_the_top": {"height_A": 0.93, "neighbours_A": {"Si": [2.36, 2.46, 2.49, 2.54]}, "next_atom_beyond_those_A": 2.8, "Voronoi_volume_A3": 17.9, "Bader_charge_e": 1.19}, "top_over_its_two_ends_eV": {"r²SCAN": [3.71, 4.02]}, "top_over_the_lowest_form_eV": {"r²SCAN": 4.44}}], "lowest_route_along_[100]": {"hops_in_a_repeat": 17, "repeat_A": {"[100]": 4.78, "[01-1]": 0.0}, "highest_hop": 5, "migration_barrier_eV": {"r²SCAN": 4.44, "PBEsol": 4.44, "RPBE": 4.09}}, "lowest_route_along_[01-1]": {"hops_in_a_repeat": 14, "repeat_A": {"[100]": 0.0, "[01-1]": 5.92}, "highest_hop": 4, "migration_barrier_eV": {"r²SCAN": 4.11, "PBEsol": 4.1, "RPBE": 3.82}}}], "result": {"in the perfect crystal": {"migration_barrier_eV": {"r²SCAN": 3.91, "PBEsol": 3.89, "RPBE": 3.63}}, "along [100]": {"migration_barrier_eV": {"r²SCAN": 4.44, "PBEsol": 4.44, "RPBE": 4.09}}, "along [01-1]": {"migration_barrier_eV": {"r²SCAN": 4.11, "PBEsol": 4.1, "RPBE": 3.82}}, "segregation_energy_eV_negative_if_bound": {"r²SCAN": -0.77, "PBEsol": -0.65, "RPBE": -0.63}, "easiest_top_over_the_lowest_state_in_the_perfect_crystal_eV": {"r²SCAN": 3.34, "PBEsol": 3.45, "RPBE": 3.19}, "easiest_direction_less_the_perfect_crystal_eV": {"r²SCAN": 0.21, "PBEsol": 0.21, "RPBE": 0.19}, "agreement": "The methods agree on the sign. In r²SCAN, PBEsol and RPBE the migration barrier is higher along the boundary. They span 0.02 eV, or 10% of the largest.", "with_the_segregation_energy_counted": {"about": "That difference plus the segregation energy is the change in the activation energy of the flux that this defect carries, while it's dilute and in equilibrium with the perfect crystal. A strongly bound one soon fills its sites, and then gains less. Another defect may carry more.", "easiest_direction_less_the_perfect_crystal_eV": {"r²SCAN": -0.56, "PBEsol": -0.44, "RPBE": -0.44}, "agreement": "The methods agree on the sign. In r²SCAN, PBEsol and RPBE that flux has a lower activation energy along the boundary. They span 0.12 eV, or 21% of the largest."}, "log10_rates": {"about": "The common logarithm of (kT/h) exp(−E/kT), per second, with that migration barrier as E. The prefactor is assumed, and entropies and correlation are left out, so it may be off by a few powers of ten. It's for a defect that is already there.", "at_100_C": {"easiest direction": {"r²SCAN": -42.6, "PBEsol": -42.5, "RPBE": -38.7, "spread": 3.9}, "perfect crystal": {"r²SCAN": -39.9, "PBEsol": -39.6, "RPBE": -36.1, "spread": 3.8}}, "at_400_C": {"easiest direction": {"r²SCAN": -17.6, "PBEsol": -17.5, "RPBE": -15.5, "spread": 2.1}, "perfect crystal": {"r²SCAN": -16.1, "PBEsol": -16.0, "RPBE": -14.0, "spread": 2.1}}}}, "structures": {"of": "Zr in place of Ti, with one Ti vacancy, at the boundary, relaxed in r²SCAN", "cell_A": [[9.5577, 5.9227, 0.0], [-9.5577, 5.9227, 0.0], [0.0, 0.0, 23.9105]], "boundary_at_z_A": 11.96, "symbols": "Si Si Si Si Si Si Si Si Si Si Si Si Si Si Si Si Si Si Si Si Si Si Si Si Si Si Si Si Si Si Si Si Ti Ti Ti Ti Ti Ti Ti Ti Si Si Si Si Si Si Si Si Si Si Si Si Si Si Si Si Si Si Si Si Si Si Si Si Si Si Si Si Si Si Si Si Si Si Si Si Si Si Si Si Si Si Si Si Si Si Si Si Si Si Si Si Si Si Si Si Si Si Si Si Si Si Si Si Si Si Si Si Si Si Si Si Si Si Si Si Si Si Si Si Si Si Si Si Si Si Si Si Si Si Si Si Si Si Si Si Ti Ti Ti Ti Ti Ti Ti Ti Ti Ti Ti Ti Ti Ti Ti Ti Ti Ti Ti Ti Ti Ti Ti Ti Ti Ti Ti Ti Ti Ti Ti Ti Ti Ti Ti Ti Ti Ti Ti Ti Ti Ti Ti Ti Ti Ti Ti Ti Ti Ti Ti Ti Ti Ti Zr", "lowest_form_A": [[-1.78, 11.53, 1.15], [-3.0, 8.57, 1.15], [-0.6, 9.53, 1.99], [-4.18, 6.57, 1.99], [-0.6, 9.53, 21.92], [-4.18, 6.57, 21.92], [-3.0, 8.57, 22.76], [-1.78, 11.53, 22.76], [3.0, 5.61, 1.15], [1.78, 2.65, 1.15], [4.18, 3.61, 1.99], [0.6, 0.65, 1.99], [4.18, 3.61, 21.92], [0.6, 0.65, 21.92], [1.78, 2.65, 22.76], [3.0, 5.61, 22.76], [3.0, 11.53, 1.15], [1.78, 8.57, 1.15], [4.18, 9.53, 1.99], [0.6, 6.57, 1.99], [4.18, 9.53, 21.92], [0.6, 6.57, 21.92], [1.78, 8.57, 22.76], [3.0, 11.53, 22.76], [7.78, 11.53, 1.15], [6.56, 8.57, 1.15], [8.95, 9.53, 1.99], [5.38, 6.57, 1.99], [8.95, 9.53, 21.92], [5.38, 6.57, 21.92], [6.56, 8.57, 22.76], [7.78, 11.53, 22.76], [-4.14, 10.6, 0.0], [-0.64, 7.63, 0.0], [0.64, 4.67, 0.0], [4.14, 1.71, 0.0], [0.64, 10.6, 0.0], [4.14, 7.63, 0.0], [5.42, 10.6, 0.0], [8.92, 7.63, 0.0], [-4.19, 8.43, 3.97], [-0.59, 11.39, 3.97], [-1.79, 9.44, 5.02], [-2.99, 6.48, 5.02], [-1.79, 11.28, 6.92], [-2.99, 8.32, 6.93], [-4.2, 6.38, 7.97], [-0.6, 9.33, 7.98], [-4.18, 8.24, 9.94], [-0.61, 11.19, 9.96], [-1.82, 9.23, 10.79], [-3.17, 6.17, 10.79], [-3.18, 6.17, 13.12], [-1.81, 9.23, 13.12], [-4.18, 8.24, 13.97], [-0.61, 11.2, 13.95], [-0.6, 9.33, 15.94], [-4.2, 6.38, 15.94], [-2.99, 8.32, 16.98], [-1.79, 11.28, 16.99], [-2.99, 6.48, 18.89], [-1.79, 9.44, 18.89], [-0.59, 11.39, 19.94], [-4.19, 8.43, 19.94], [0.59, 2.5, 3.97], [4.19, 5.46, 3.97], [2.99, 3.52, 5.01], [1.79, 0.56, 5.02], [2.99, 5.36, 6.92], [1.78, 2.4, 6.92], [0.59, 0.45, 7.97], [4.18, 3.4, 7.96], [0.57, 2.32, 9.96], [4.17, 5.25, 9.94], [2.98, 3.26, 10.8], [1.78, 0.32, 10.8], [1.78, 0.32, 13.11], [2.98, 3.26, 13.12], [0.57, 2.31, 13.95], [4.17, 5.25, 13.97], [4.18, 3.4, 15.96], [0.59, 0.45, 15.94], [1.78, 2.4, 16.99], [2.99, 5.35, 16.99], [1.79, 0.56, 18.9], [2.99, 3.52, 18.9], [4.19, 5.46, 19.94], [0.59, 2.5, 19.94], [0.59, 8.43, 3.98], [4.19, 11.39, 3.98], [2.99, 9.44, 5.02], [1.78, 6.48, 5.01], [2.99, 11.29, 6.93], [1.78, 8.32, 6.92], [0.59, 6.37, 7.96], [4.18, 9.33, 7.98], [0.63, 8.23, 9.93], [4.22, 11.18, 9.94], [3.02, 9.16, 10.79], [1.81, 6.21, 10.79], [1.81, 6.21, 13.12], [3.03, 9.16, 13.12], [0.63, 8.24, 13.98], [4.22, 11.18, 13.98], [4.18, 9.33, 15.94], [0.59, 6.37, 15.95], [1.78, 8.32, 16.99], [2.99, 11.29, 16.98], [1.78, 6.48, 18.9], [2.99, 9.44, 18.89], [4.19, 11.39, 19.93], [0.59, 8.43, 19.93], [5.37, 8.43, 3.98], [8.97, 11.39, 3.97], [7.77, 9.44, 5.01], [6.56, 6.47, 5.01], [7.77, 11.29, 6.92], [6.56, 8.31, 6.91], [5.36, 6.39, 7.98], [8.96, 9.32, 7.96], [5.36, 8.21, 9.91], [8.94, 11.14, 9.89], [7.75, 9.19, 10.78], [6.54, 6.24, 10.8], [6.54, 6.24, 13.11], [7.76, 9.19, 13.13], [5.36, 8.21, 14.0], [8.94, 11.14, 14.02], [8.96, 9.32, 15.95], [5.36, 6.39, 15.94], [6.56, 8.31, 17.0], [7.77, 11.29, 17.0], [6.56, 6.47, 18.9], [7.77, 9.44, 18.9], [8.97, 11.39, 19.94], [5.37, 8.43, 19.93], [-1.78, 7.5, 3.02], [-3.0, 10.46, 3.02], [-0.6, 7.4, 5.97], [-4.18, 10.36, 5.97], [-3.01, 10.28, 8.91], [-1.81, 7.3, 8.94], [-4.17, 10.13, 11.96], [-3.01, 10.28, 15.0], [-1.81, 7.3, 14.97], [-4.19, 10.36, 17.94], [-0.6, 7.4, 17.94], [-1.78, 7.5, 20.88], [-3.0, 10.46, 20.89], [3.0, 1.57, 3.03], [1.78, 4.53, 3.02], [4.18, 1.48, 5.96], [0.59, 4.43, 5.97], [1.78, 4.33, 8.91], [2.99, 1.38, 8.91], [4.13, 1.27, 11.96], [0.61, 4.21, 11.96], [1.78, 4.33, 15.0], [2.99, 1.38, 15.0], [0.59, 4.44, 17.94], [4.18, 1.48, 17.95], [3.0, 1.57, 20.88], [1.78, 4.53, 20.89], [3.0, 7.5, 3.02], [1.78, 10.46, 3.03], [4.18, 7.39, 5.96], [0.6, 10.36, 5.97], [1.79, 10.28, 8.94], [2.99, 7.29, 8.9], [4.12, 7.1, 11.96], [0.64, 10.14, 11.96], [1.79, 10.27, 14.97], [2.99, 7.29, 15.01], [0.6, 10.36, 17.94], [4.18, 7.39, 17.95], [3.0, 7.5, 20.88], [1.78, 10.46, 20.89], [7.78, 7.5, 3.02], [6.56, 10.46, 3.02], [8.96, 7.4, 5.97], [5.38, 10.36, 5.98], [6.55, 10.24, 8.86], [7.77, 7.29, 8.91], [8.88, 7.18, 11.96], [6.55, 10.24, 15.05], [7.77, 7.29, 15.0], [5.37, 10.36, 17.93], [8.96, 7.39, 17.95], [7.78, 7.5, 20.89], [6.56, 10.46, 20.89], [-0.7, 7.09, 11.96]], "top_of_the_easiest_route_A": [[-1.78, 11.53, 1.15], [-3.0, 8.57, 1.15], [-0.6, 9.53, 1.99], [-4.18, 6.57, 1.99], [-0.6, 9.53, 21.92], [-4.18, 6.57, 21.92], [-3.0, 8.57, 22.76], [-1.78, 11.53, 22.76], [3.0, 5.61, 1.15], [1.78, 2.65, 1.15], [4.18, 3.61, 1.99], [0.6, 0.65, 1.99], [4.18, 3.61, 21.92], [0.6, 0.65, 21.92], [1.78, 2.65, 22.76], [3.0, 5.61, 22.76], [3.0, 11.53, 1.15], [1.78, 8.57, 1.15], [4.18, 9.53, 1.99], [0.6, 6.57, 1.99], [4.18, 9.53, 21.92], [0.6, 6.57, 21.92], [1.78, 8.57, 22.76], [3.0, 11.53, 22.76], [7.78, 11.53, 1.15], [6.56, 8.57, 1.15], [8.95, 9.53, 1.99], [5.38, 6.57, 1.99], [8.95, 9.53, 21.92], [5.38, 6.57, 21.92], [6.56, 8.57, 22.76], [7.78, 11.53, 22.76], [-4.14, 10.6, 0.0], [-0.64, 7.63, 0.0], [0.64, 4.67, 0.0], [4.14, 1.71, 0.0], [0.64, 10.6, 0.0], [4.14, 7.63, 0.0], [5.42, 10.6, 0.0], [8.92, 7.63, 0.0], [-4.2, 8.43, 3.97], [-0.6, 11.39, 3.96], [-1.8, 9.44, 5.01], [-3.0, 6.48, 5.01], [-1.81, 11.28, 6.9], [-3.02, 8.33, 6.9], [-4.21, 6.37, 7.96], [-0.62, 9.36, 7.9], [-4.11, 8.18, 9.94], [-0.59, 11.19, 9.95], [-1.79, 9.25, 10.81], [-3.04, 6.21, 10.8], [-3.04, 6.22, 13.14], [-1.78, 9.22, 13.14], [-4.18, 8.24, 13.96], [-0.59, 11.18, 13.97], [-0.58, 9.33, 15.96], [-4.17, 6.37, 15.94], [-2.98, 8.31, 16.99], [-1.78, 11.28, 17.0], [-2.98, 6.48, 18.89], [-1.78, 9.44, 18.9], [-0.58, 11.39, 19.94], [-4.18, 8.43, 19.94], [0.58, 2.5, 3.97], [4.17, 5.47, 3.98], [2.98, 3.53, 5.03], [1.78, 0.57, 5.02], [2.88, 5.33, 7.0], [1.79, 2.38, 6.88], [0.58, 0.44, 7.94], [4.17, 3.38, 7.94], [0.54, 2.1, 9.85], [4.14, 5.33, 10.03], [3.34, 3.14, 10.72], [1.81, 0.26, 10.83], [1.77, 0.31, 13.11], [2.98, 3.28, 13.03], [0.59, 2.27, 14.02], [4.18, 5.25, 13.96], [4.2, 3.41, 15.94], [0.6, 0.46, 15.94], [1.8, 2.38, 17.0], [3.01, 5.36, 17.0], [1.8, 0.55, 18.9], [3.0, 3.51, 18.9], [4.2, 5.47, 19.94], [0.6, 2.5, 19.94], [0.58, 8.42, 3.97], [4.18, 11.39, 3.97], [2.99, 9.43, 5.01], [1.78, 6.48, 5.02], [2.99, 11.28, 6.91], [1.76, 8.32, 6.91], [0.67, 6.26, 8.0], [4.18, 9.33, 7.96], [0.54, 8.32, 9.82], [4.18, 11.17, 9.95], [2.99, 9.2, 10.81], [1.87, 6.76, 10.99], [1.72, 6.15, 13.18], [3.0, 9.19, 13.13], [0.64, 8.23, 14.04], [4.18, 11.16, 13.98], [4.2, 9.33, 15.95], [0.61, 6.37, 15.97], [1.8, 8.33, 16.99], [3.0, 11.28, 16.99], [1.79, 6.48, 18.9], [3.0, 9.44, 18.9], [4.2, 11.39, 19.94], [0.6, 8.43, 19.94], [5.36, 8.43, 3.98], [8.96, 11.4, 3.97], [7.76, 9.44, 5.02], [6.55, 6.48, 5.01], [7.76, 11.28, 6.93], [6.55, 8.31, 6.92], [5.34, 6.36, 7.96], [8.95, 9.35, 8.01], [5.38, 8.21, 9.95], [8.72, 11.24, 9.83], [7.85, 9.14, 10.74], [6.59, 6.23, 10.82], [6.58, 6.23, 13.13], [7.8, 9.16, 13.1], [5.42, 8.23, 13.98], [9.03, 11.13, 14.05], [8.97, 9.32, 15.95], [5.38, 6.37, 15.96], [6.58, 8.32, 16.99], [7.79, 11.28, 16.99], [6.57, 6.48, 18.9], [7.78, 9.44, 18.9], [8.97, 11.39, 19.93], [5.38, 8.43, 19.94], [-1.78, 7.5, 3.03], [-3.01, 10.46, 3.02], [-0.6, 7.39, 5.99], [-4.21, 10.37, 5.98], [-3.03, 10.28, 8.92], [-1.81, 7.35, 8.88], [-4.12, 10.14, 11.96], [-2.99, 10.26, 15.01], [-1.76, 7.3, 14.99], [-4.17, 10.36, 17.94], [-0.59, 7.4, 17.96], [-1.77, 7.5, 20.89], [-3.0, 10.46, 20.89], [3.0, 1.57, 3.02], [1.77, 4.54, 3.04], [4.17, 1.47, 5.96], [0.57, 4.43, 5.95], [2.97, 1.36, 8.93], [4.17, 1.18, 12.0], [1.27, 4.38, 10.56], [1.8, 4.31, 15.03], [3.01, 1.39, 14.97], [0.61, 4.43, 17.93], [4.19, 1.47, 17.94], [3.01, 1.57, 20.89], [1.78, 4.53, 20.89], [3.0, 7.5, 3.02], [1.77, 10.46, 3.02], [4.15, 7.38, 5.98], [0.59, 10.37, 5.94], [1.79, 10.28, 8.9], [2.98, 7.3, 8.91], [4.19, 7.18, 12.0], [0.64, 10.12, 11.96], [1.8, 10.28, 15.01], [3.02, 7.3, 15.0], [0.61, 10.37, 17.95], [4.19, 7.4, 17.94], [3.01, 7.5, 20.89], [1.78, 10.46, 20.89], [7.78, 7.5, 3.03], [6.55, 10.46, 3.03], [8.95, 7.4, 5.97], [5.36, 10.36, 5.96], [6.53, 10.24, 8.92], [7.76, 7.27, 8.88], [8.94, 7.13, 11.96], [5.42, 10.11, 11.96], [6.59, 10.26, 14.98], [7.79, 7.29, 15.01], [5.39, 10.36, 17.94], [8.97, 7.39, 17.95], [7.79, 7.5, 20.88], [6.56, 10.46, 20.89], [-0.61, 7.12, 11.94]]}, "run_times": ["search for forms and paths on the learned potential PET-MAD (191 atoms): 8,650 s on 16 vCPUs (AMD EPYC).", "r²SCAN relaxations of forms, paths and saddles in the DFT code, 14 runs (191 atoms): 11 to 328 s each on one H100.", "force constants on the learned potential PET-MAD, from which DFT's optimiser starts, 12 runs (191 atoms): 54 to 493 s each on 8 vCPUs (AMD EPYC, Intel Xeon).", "search for forms and paths on the learned potential PET-MAD, 15 runs (95 to 191 atoms): 3 to 3,128 s each on 8 vCPUs (AMD EPYC, Intel Xeon).", "r²SCAN single point, with a search for lower electronic states, in the DFT code, 15 runs (191 atoms): 31 to 64 s each on one H100.", "PBEsol stresses of the perfect crystal, for its lattice, in the DFT code (6 atoms): 76 s on 16 vCPUs (AMD EPYC).", "PBEsol single point, with a search for lower electronic states, in the DFT code, 5 runs (191 atoms): 22 to 25 s each on one H100.", "RPBE stresses of the perfect crystal, for its lattice, in the DFT code (6 atoms): 59 s on 16 vCPUs (AMD EPYC).", "RPBE single point, with a search for lower electronic states, in the DFT code, 5 runs (191 atoms): 21 to 28 s each on one H100.", "r²SCAN single point, with a search for lower electronic states, in the DFT code (192 atoms): 27 s on one H200.", "PBEsol single point, with a search for lower electronic states, in the DFT code (192 atoms): 19 s on one H200.", "RPBE single point, with a search for lower electronic states, in the DFT code (192 atoms): 24 s on one H200.", "r²SCAN relaxations of forms, paths and saddles in the DFT code, 10 runs (95 atoms): 194 to 797 s each on 8 vCPUs (AMD EPYC 9755).", "r²SCAN single point, with a search for lower electronic states, in the DFT code, 7 runs (95 to 96 atoms): 278 to 457 s each on 8 vCPUs (AMD EPYC, AMD EPYC 9755).", "PBEsol single point, with a search for lower electronic states, in the DFT code, 4 runs (95 to 96 atoms): 115 to 391 s each on 8 vCPUs (AMD EPYC, AMD EPYC 9755).", "RPBE single point, with a search for lower electronic states, in the DFT code, 4 runs (95 to 96 atoms): 99 to 198 s each on 8 vCPUs (AMD EPYC, AMD EPYC 9755)."]}